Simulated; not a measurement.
{"formula": "V4SiC2S", "space_group": "P-6m2", "property": "relaxed structure and formation energy", "method": {"name": "r²SCAN", "program": "dft", "known_error": "On alloys and other crystals with few anions or none in our tests, it missed measured formation enthalpies by 0.05 eV per atom and volumes by 1.5% on average. Its competing phases and elements may have used any of our builds. Put on one zero, their energies agreed within 0.13 meV per atom in nine of ten, but about one magnetic run in fifty ended in another state."}, "notes": ["A learned potential took the relaxation's first steps, and DFT finished it. No distortion of lower symmetry was looked for, except any that an order of spins or orbitals brings, so the crystal may be unstable against one.", "The hull is built from a list of measured and predicted phases of these elements, in the same method. Most of those were relaxed by a learned potential and then loosely by DFT, which in a few left the potential's cell as it was.", "In our tests the cohesive energies of 22 transition metals missed by 0.4 eV per atom on average, and a compound carries its elements' errors in proportion.", "The states at the Fermi level are averaged over about 0.1 eV.", "A label such as V1 counts that element's sites, in the structure's order.", "Our list of phases has no other structure of this formula, so none was compared."], "structure": {"cell": {"a": 3.042, "c": 11.185}, "sites": [["V", "2g", 0, 0, 0.3526], ["V", "2h", "1/3", "2/3", 0.1634], ["Si", "1a", 0, 0, 0], ["C", "2i", "2/3", "1/3", 0.2568], ["S", "1d", "1/3", "2/3", 0.5]], "relaxed_in": "r²SCAN", "before_relaxation": {"source": "a calculated one from the Open Quantum Materials Database", "space_group": "P-6m2", "cell": {"a": 3.029, "c": 11.352}, "sites": [["V", "2g", 0, 0, 0.3535], ["V", "2h", "1/3", "2/3", 0.1653], ["Si", "1a", 0, 0, 0], ["C", "2i", "2/3", "1/3", 0.2577], ["S", "1d", "1/3", "2/3", 0.5]]}}, "values": {"formation_energy_eV_per_atom": -0.696, "energy_above_hull_meV_per_atom": 106, "cohesive_energy_eV_per_atom": 5.89, "band_gap_eV": 0.0, "states_at_fermi_level_per_eV_per_atom": 0.55, "unenhanced_sommerfeld_coefficient_mJ_per_K2_per_mol_of_atoms": 1.3, "density_g_per_cm3": 5.33, "volume_Å3_per_atom": 11.2, "magnetic_order": "none", "dimensions_of_bonding": 3, "is_polar": false, "nearest_neighbours_Å": {"V–C": 2.04, "V–S": 2.41, "V–Si": 2.53}, "neighbours": {"V1": "3 C at 2.06 Å, 3 S at 2.41 Å and 10 V (3 at 2.75, 6 at 3.04 and 1 at 3.30 Å) [VC₃S₃ octahedron, angles 78 to 95°]", "V2": "3 C at 2.04 Å, 3 Si at 2.53 Å and 9 V (3 at 2.75 and 6 at 3.04 Å)", "Si": "6 V at 2.53 Å [trigonal prism]", "C": "6 V (3 at 2.04 and 3 at 2.06 Å)", "S": "6 V at 2.41 Å"}, "shortest_distances_of_other_pairs_Å": {"Si–Si": 3.04}, "lowest_mixture_of_other_formulas": [{"formula": "V6C5", "space_group": "P3_112", "share_of_atoms": 0.43, "formation_energy_eV_per_atom": -0.662, "structure_is_from": "the Materials Project"}, {"formula": "VS", "space_group": "P6_3/mmc", "share_of_atoms": 0.25, "formation_energy_eV_per_atom": -1.319, "structure_is_from": "the Materials Project"}, {"formula": "V10Si6C", "space_group": "P-31m", "share_of_atoms": 0.239, "formation_energy_eV_per_atom": -0.683, "structure_is_by_analogy": true}, {"formula": "SiC", "space_group": "P6_3mc", "share_of_atoms": 0.081, "formation_energy_eV_per_atom": -0.3, "structure_is_from": "the Materials Project"}], "energy_above_that_mixture_meV_per_atom": 106}, "notes_on_the_results": {"notes": ["Through its 3 C and 3 S, V1 shares a face with 1 V, edges with 9 V, and corners with 9 V (V–C/S–V 137 to 179°). Through its 3 C, V2 shares edges with 3 V, and corners with 9 V (V–C–V 96 to 179°). That count leaves out Si.", "The formation energy is relative to bcc V, diamond Si, graphite and orthorhombic S₈.", "No lower state came from starting with parallel or opposed spins."]}, "run_times": {"relaxation_and_ground_state": ["The learned potential PET-OMat, first guess at the structure, which DFT may not use (8 atoms): 7 s on 4 vCPUs (Intel Xeon).", "r²SCAN single point, 10 runs (8 atoms): from 9 s (676 k-points, light settings) to 21 s (676 k-points, spin-polarised, light settings) on 4 vCPUs (AMD EPYC), summing to 2.5 min.", "r²SCAN single point, 2 runs (16 atoms, 392 k-points, spin-polarised, light settings): 17 to 28 s each on 16 vCPUs (AMD EPYC).", "r²SCAN relaxation (8 atoms, 576 k-points, 7 steps): 16 s on 4 vCPUs (AMD EPYC).", "r²SCAN relaxation (8 atoms, 1,280 k-points, 4 steps): 10 s on 16 vCPUs (AMD EPYC).", "r²SCAN single point with band energies (8 atoms, 676 k-points, bands at 216 k-points): 22 s on 4 vCPUs (AMD EPYC).", "Together these used 28 vCPU-minutes."]}}